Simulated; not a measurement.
{"formula": "Li3Au4Al", "space_group": "I4/mmm", "property": "plasma frequency and Fermi velocity", "method": {"name": "r²SCAN", "program": "The DFT code and BoltzTraP2 26.3.1", "known_error": "In our tests on 28 metals, its plasma frequencies missed the measured ones by 13% in the median and were mostly too high, most of all in the magnets Fe and FeSn, at 1.7 and 2.6 times the measured."}, "notes": ["BoltzTraP2 interpolated the bands from 1066 irreducible k-points. The sums over the Fermi surface are at 300 K, without spin–orbit coupling. The plasma frequency is Drude's, unscreened. All electrons are taken to have one mean free path λ, which isn't calculated. Correlations that make electrons heavier are left out."], "structure": {"cell": {"a": 4.456, "c": 12.016}, "sites": [["Li", "2a", 0, 0, 0], ["Li", "4e", 0, 0, 0.2502], ["Au", "8g", 0, 0.5, 0.1253], ["Al", "2b", 0, 0, 0.5]], "relaxed_in": "r²SCAN", "starting_structure": "a calculated one from the Alexandria database"}, "values": {"plasma_frequency_eV": 7.68, "rms_fermi_velocity_1e5_m_per_s": 11.5, "resistivity_times_mean_free_path_1e-16_ohm_m2": 9.91, "lowest_plasma_frequency_eV": 7.63, "highest_plasma_frequency_eV": 7.7, "resistivity_times_mean_free_path_along_best_axis_1e-16_ohm_m2": 9.67, "resistivity_times_mean_free_path_along_worst_axis_1e-16_ohm_m2": 10.4}, "ground_state": {"method": "r²SCAN", "program": "dft", "energy_above_hull_meV_per_atom": 3, "magnetic_order": "none"}, "notes_on_the_results": {"notes": ["The plasma frequency is 7.70 eV in the ab plane and 7.63 along c, with a root mean square of 7.68. On their own k-mesh, these sums have 0.25 states per eV and atom at the Fermi level.", "The resistivity times λ is 9.67 × 10⁻¹⁶ Ω m² in the ab plane and 10.4 along c, with a harmonic mean of 9.91."]}, "run_times": {"this_property": ["r²SCAN single point with band energies, 2 runs (8 atoms, 400 k-points): 7 s (bands at 87 k-points) and 9 s (bands at 161 k-points) on 4 vCPUs (AMD EPYC).", "r²SCAN single point with band energies, 5 runs (8 atoms, 400 k-points): from 10 s to 11 s (both of those: bands at 320 k-points) on 16 vCPUs (Intel Xeon), summing to 52 s.", "BoltzTraP2, band interpolation and Boltzmann transport, 4 runs (8 atoms): from 9 s (5 bands, 87 irreducible k-points) to 16 s (6 bands, 1,066 irreducible k-points) on 4 vCPUs (Intel Xeon), summing to 49 s.", "Together these used 18 vCPU-minutes."]}}